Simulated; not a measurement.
{"formula": "Ga2Te5", "space_group": "Cc", "property": "Seebeck coefficient against doping and temperature", "of": {"carriers": "holes"}, "method": {"name": "Boltzmann equation at a constant relaxation time, on HSE06's bands with spin–orbit coupling, as our own script fitted them to its levels and r²SCAN's", "program": "The DFT code and BoltzTraP2 26.3.1", "known_error": "In our tests on 16 doped crystals with gaps under 1 eV in r²SCAN, it missed 66 measured coefficients by 20 μV/K in the median, and nine in ten by under 70."}, "notes": ["BoltzTraP2 interpolated the bands from 482 k-points that symmetry leaves distinct, and misses further points near the edges by about 4 meV.", "Each mass is that of one parabolic band with as many holes and the same conductivity or Seebeck coefficient. Those are of the holes alone, and count the undoped crystal's own among them.", "The values without an axis are for grains of all orientations side by side. In so low a symmetry the axes are the conductivity's principal ones, which are found anew at each doping and temperature.", "While one sign of carrier conducts, the coefficient depends on how the relaxation time changes with energy, and not on its length. The second set of values has scattering in proportion to the density of states, which in doped crystals missed measurements by more, nearly always falling short, and sometimes had the wrong sign.", "The highest power factor is sought among the dopings of 10¹⁷ to 10²¹ per cm³ that give the coefficient the carriers' own sign, and leave the Fermi level within 0.5 eV of the gap.", "Doping only moves the Fermi level in the static crystal's bands, which is crude at 10²¹ per cm³. Phonon drag and polarons are left out, and whether the crystal can be so doped or so heated isn't calculated.", "The remaining notes are on the crystal's structure and ground state.", "Without spin–orbit coupling, a narrow gap in r²SCAN+rVV10 of a compound of Sb, Te, Hg or Tl can be too wide as well as too narrow."], "caution": "Some of these results are doubtful; see the notes after them.", "values": {"net_doping_per_cm3": [1e+18, 1e+19, 1e+20, 1e+21], "seebeck_coefficient_microvolt_per_K": {"300 K": [515, 337, 194, 44], "600 K": [654, 457, 265, 86], "900 K": [616, 500, 305, 116]}, "seebeck_coefficient_with_scattering_by_density_of_states_microvolt_per_K": {"300 K": [319, 142, 52, 37], "600 K": [503, 309, 146, 70], "900 K": [512, 404, 221, 92]}, "seebeck_coefficient_by_axis_microvolt_per_K": {"best conducting": {"300 K": [536, 356, 200, 43], "600 K": [658, 461, 267, 85], "900 K": [587, 502, 306, 116]}, "second": {"300 K": [514, 337, 202, 49], "600 K": [662, 464, 273, 91], "900 K": [666, 506, 310, 117]}, "third": {"300 K": [456, 279, 148, 37], "600 K": [611, 414, 229, 74], "900 K": [636, 475, 282, 109]}}, "conductivity_over_relaxation_time_1e18_per_ohm_m_s": {"300 K": [0.052, 0.51, 4.8, 31], "600 K": [0.039, 0.39, 3.7, 27], "900 K": [0.034, 0.31, 3.1, 24]}, "conductivity_over_relaxation_time_by_axis_1e18_per_ohm_m_s": {"best conducting": {"300 K": [0.081, 0.8, 8.2, 54], "600 K": [0.066, 0.66, 6.4, 47], "900 K": [0.06, 0.54, 5.3, 42]}, "second": {"300 K": [0.048, 0.46, 4.3, 32], "600 K": [0.037, 0.37, 3.6, 28], "900 K": [0.033, 0.31, 3.0, 25]}, "third": {"300 K": [0.028, 0.26, 1.8, 7.3], "600 K": [0.013, 0.13, 1.2, 6.6], "900 K": [0.0098, 0.092, 0.87, 6.0]}}, "undoped_seebeck_coefficient_microvolt_per_K": {"600 K": -187, "900 K": -151}, "undoped_seebeck_coefficient_with_scattering_by_density_of_states_microvolt_per_K": {"600 K": -54, "900 K": -230}, "undoped_seebeck_coefficient_by_axis_microvolt_per_K": {"best conducting": {"600 K": -379, "900 K": -285}, "second": {"600 K": 245, "900 K": 205}, "third": {"600 K": 384, "900 K": 172}}, "undoped_conductivity_over_relaxation_time_1e18_per_ohm_m_s": {"600 K": 0.00023, "900 K": 0.015}, "undoped_conductivity_over_relaxation_time_by_axis_1e18_per_ohm_m_s": {"best conducting": {"600 K": 0.00049, "900 K": 0.033}, "second": {"600 K": 0.00015, "900 K": 0.0097}, "third": {"600 K": 4.8e-05, "900 K": 0.0029}}, "undoped_carriers_of_each_sign_per_cm3": {"600 K": 2400000000000000.0, "900 K": 1.9e+17}, "fermi_level_below_the_valence_band_top_eV": {"300 K": [-0.06, 0.0, 0.08, 0.2], "600 K": [-0.23, -0.11, 0.02, 0.19], "900 K": [-0.42, -0.24, -0.06, 0.17]}, "conductivity_mass_in_electron_masses": {"300 K": [0.54, 0.56, 0.59, 0.9], "600 K": [0.72, 0.73, 0.76, 1.0], "900 K": [0.9, 0.9, 0.92, 1.2]}, "seebeck_mass_in_electron_masses": {"300 K": [1.2, 1.4, 2.0, 1.5], "600 K": [1.7, 1.7, 1.8, 1.5], "900 K": [1.6, 1.6, 1.6, 1.4]}, "highest_power_factor_over_relaxation_time_1e10_W_per_m_K2_s": {"300 K": 20, "600 K": 33, "900 K": 40}, "doping_at_that_power_factor_per_cm3": {"300 K": 2e+20, "600 K": 3e+20, "900 K": 4e+20}, "seebeck_coefficient_at_that_power_factor_microvolt_per_K": {"300 K": 148, "600 K": 176, "900 K": 183}, "gap_of_these_bands_eV": 1.11}, "structure": {"cell": {"a": 4.163, "b": 16.073, "c": 13.542, "beta": 90.15}, "sites": [["Ga", "4a", 0, 0.0042, 0], ["Ga", "4a", 0.0011, 0.3869, 0.6572], ["Te", "4a", 0.0011, 0.3083, 0.0809], ["Te", "4a", 0.001, 0.2391, 0.731], ["Te", "4a", 0.0014, 0.0139, 0.1981], ["Te", "4a", 0.4987, 0.3558, 0.9294], ["Te", "4a", 0.4996, 0.1031, 0.9584]], "relaxed_in": "r²SCAN+rVV10", "starting_structure": "a calculated one from the Open Quantum Materials Database"}, "ground_state": {"method": "r²SCAN+rVV10", "program": "dft", "energy_above_hull_meV_per_atom": 8, "magnetic_order": "none"}, "notes_on_the_results": {"notes": ["The bands are r²SCAN's, corrected by a fit to HSE06's own levels at 48 k-points. Near the edges the fit misses a point that is left out of it by about 17 meV, on average.", "The bands have a gap of 1.11 eV, against a gap of 0.86 eV in r²SCAN with spin–orbit coupling.", "Within 0.3 eV of their top, the valence bands have maxima at a point near k = (0.03, 0.99, 0) (2 valleys, in one spin–orbit branch), at a point near k = (0.2, 0.01, 0.11) (2 valleys, 0.08 eV lower), at a point near k = (0, 1, 0.17) (2 valleys, in one spin–orbit branch, 0.19 eV lower) and at a point near k = (0.14, 0.36, −0.5) (2 valleys, 0.24 eV lower). Here k is in the reciprocal axes of the conventional cell. Near the valence band's top the fit misses one of HSE06's own levels by 31 meV, so a valley there may be only the fit's, and the holes' masses and coefficients may be well off. Valleys with a barrier of under 15 meV between them count as one. Where the coupling parts the spins, a valley that is named for a point may lie beside it.", "The undoped crystal's own electrons and holes change the coefficient by 10 μV/K or more up to 10¹⁸ per cm³ at 900 K, and the second set's often at heavier doping and lower temperature too. Those values hang on the gap, and on giving electrons and holes the same relaxation time.", "The undoped values hang on the gap, and the coefficient above all on the assumption that electrons and holes have the same relaxation time. At 600 K they hold only for a perfect crystal, since a real one's defects can outnumber so few carriers. At 600 K the coefficient can be tens of μV/K off, since the sums count no state over 18 kT from the Fermi level. At 300 K the gap is too wide for the sums to give them.", "The remaining notes are on the crystal's structure and ground state.", "The crystal's structure is within 0.1 Å of space group Cmc2_1.", "The crystal lies 8 meV per atom above another structure of this formula, one from the Materials Project in space group I4/m."]}, "run_times": {"this_property": ["r²SCAN single point (14 atoms, 24 k-points): 18 s on 4 vCPUs (AMD EPYC).", "r²SCAN single point (14 atoms, 96 k-points): 13 s on 16 vCPUs (AMD EPYC).", "r²SCAN single point with band energies, 2 runs (14 atoms, 24 k-points): 16 s (bands at 37 k-points) and 44 s (bands at 66 k-points) on 16 vCPUs.", "r²SCAN single point with band energies (14 atoms, 24 k-points, bands at 17 k-points): 37 s on 4 vCPUs (AMD EPYC).", "r²SCAN+SOC single point with band energies, 13 runs (14 atoms, 24 k-points): from 14 s (bands at 5 k-points) to 1.7 min (bands at 67 k-points) on 16 vCPUs (AMD EPYC), summing to 13 min.", "Gaussian-process model of a hybrid's correction to the bands, 4 runs: 2 to 5 s each on 4 vCPUs (AMD EPYC), summing to 15 s.", "HSE06+SOC single point with band energies, 6 runs (14 atoms, 10 k-points, light settings): from 2.6 min to 4.3 min (both of those: bands at 6 k-points) on 32 vCPUs (AMD EPYC), summing to 19 min.", "BoltzTraP2, band interpolation and Boltzmann transport (14 atoms, 26 bands, 482 irreducible k-points): 28 s on 4 vCPUs (AMD EPYC).", "BoltzTraP2, band interpolation and search for valleys (14 atoms, 26 bands, 482 irreducible k-points): 19 s on 4 vCPUs (AMD EPYC).", "Together these used 14 vCPU-hours."]}}